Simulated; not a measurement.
{"formula": "La2IrGa2", "space_group": "C2/m", "property": "orbital make-up of the electronic states", "method": {"name": "r²SCAN, with Löwdin's projections of the states", "program": "our DFT code", "known_error": "In our tests on 61 crystals, our DFT code and VASP agreed within 0.05 eV on a centre and 1 point on a share nine times in ten, but another choice of orbitals often changes a share by 10 to 60% of itself, and typically moves a centre by 0.1 eV, or by 0.3 for an early metal's d and 0.7 for a metal's p."}, "notes": ["Our DFT code projects the states on free atoms' orbitals, made orthogonal by Löwdin's method, and our own script averages over energy, so counts and shares are approximate.", "A shell's centre is the mean energy of the middle 80% of its filled states, over all its element's atoms, and its marks are the means around their 10% and 90% points. Its count includes its share of the bonds, so a formally empty shell has one too.", "Energies are from the Fermi level, and states are counted down to −12 eV, or −17 for La 5d, Ga 4s and Ga 4p. A shell may have gaps between its marks, so its centre is a mean and needn't be a level. Weight in a distant band can pull a mark far out, and the centre too.", "Densities of states are of both spins, and are converged to about 5%, except beside narrow peaks and in dips. Those at the Fermi level are averaged over about 0.1 eV, so beside a steep edge they take in its tail.", "The rest of the states lies in shells that aren't named, such as most elements' outer s, or in no orbital, as between the atoms. Most metals' empty p shells aren't projected on, so their neighbours' counts and shares take in part of that weight.", "The d shell of La is wide enough to take in part of the neighbours' states, so its weight in the filled states and at the Fermi level can be too high.", "The f shell of La is empty in the free atom, so its count is mixed in from other states, and its weight in the filled states and at the Fermi level depends much on the projection.", "These states are calculated without spin–orbit coupling, which would split Ir 5d."], "structure": {"cell": {"a": 11.197, "b": 4.333, "c": 10.862, "beta": 114.01}, "sites": [["La", "4i", -0.0041, 0, 0.3366], ["La", "4i", 0.1894, 0, 0.1206], ["Ir", "4i", 0.2879, 0, 0.6738], ["Ga", "4i", 0.3171, 0, 0.4475], ["Ga", "4i", 0.483, 0, 0.1154]], "relaxed_in": "r²SCAN", "starting_structure": "a calculated one from the Alexandria database"}, "values": {"filled_shells": {"La 5d": {"electrons_per_atom": 2.1, "centre_eV": -2.08, "lower_mark_eV": -6.0, "upper_mark_eV": -0.3}, "La 4f": {"electrons_per_atom": 0.2, "centre_eV": -1.49, "lower_mark_eV": -4.0, "upper_mark_eV": -0.2}, "Ir 5d": {"electrons_per_atom": 8.0, "centre_eV": -2.61, "lower_mark_eV": -4.0, "upper_mark_eV": -1.4}, "Ga 4s": {"electrons_per_atom": 1.2, "centre_eV": -6.27, "lower_mark_eV": -8.0, "upper_mark_eV": -2.5}, "Ga 4p": {"electrons_per_atom": 2.0, "centre_eV": -2.18, "lower_mark_eV": -5.4, "upper_mark_eV": -0.3}}, "states_at_the_fermi_level_per_eV_per_atom": 0.8, "mean_states_per_eV_per_atom_in_ranges_from_the_fermi_level": {"−1.5 to 0 eV": 0.68, "−0.3 to 0 eV": 0.76, "0 to 0.3 eV": 0.8, "0 to 1.5 eV": 0.7}, "shares_at_the_fermi_level_percent": {"La 5d": 42, "Ga 4p": 33, "Ir 5d": 11, "La 4f": 5, "Ga 4s": 2, "the rest": 8}, "states_at_the_fermi_level_per_eV_per_atom_of_its_element": {"La 5d": 0.83, "La 4f": 0.11, "Ir 5d": 0.42, "Ga 4s": 0.038, "Ga 4p": 0.65}}, "ground_state": {"method": "r²SCAN", "program": "our DFT code", "energy_above_hull_meV_per_atom": 48, "magnetic_order": "none"}, "notes_on_the_results": {"notes": ["Within 1.5 eV of the Fermi level the density of states, per eV and atom and averaged over about 0.1 eV, is highest (0.93) at +0.35 eV. Within 1.5 eV of the Fermi level it is lowest (0.31) at +1.30 eV."]}, "run_times": {"this_property": ["Our DFT code, r²SCAN single point with density of states (10 atoms, 9×9×9 k-mesh, 17×17×17 k-mesh for the density of states): 2.4 min on 16 vCPUs (AMD EPYC)."]}}